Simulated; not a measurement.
{"formula": "YbPdAs", "space_group": "P-62m", "property": "relaxed structure and formation energy", "method": {"name": "r²SCAN", "program": "our DFT code", "known_error": "On compounds other than oxides and halides in our tests, it missed measured formation enthalpies by 0.06 eV per atom and volumes by 1.6% on average."}, "notes": ["A learned potential took the relaxation's first steps, and DFT finished it. No distortion of lower symmetry was looked for, except any that an order of spins or orbitals brings, so the crystal may be unstable against one.", "The values with spin–orbit coupling rest on a further run, with no atom moved and the spins started along c. All the others leave it out. In our tests on six compounds, our DFT code and VASP differed by 0.01 eV per atom on average in the coupling's effect on the formation energy.", "The hull is built from a list of measured and predicted phases of these elements, in the same method. Most of those were relaxed by a learned potential and then loosely by DFT, which in a few left the potential's cell as it was.", "In our tests the cohesive energies of 22 transition metals missed by 0.4 eV per atom on average, and a compound carries its elements' errors in proportion.", "The states at the Fermi level are averaged over about 0.1 eV.", "A label such as As1 counts that element's sites, in the structure's order.", "The formation energy is relative to fcc Yb, fcc Pd (ferromagnetic in r²SCAN, unlike the real metal; the moments lower that metal by about 10 meV per Pd atom) and black As (not its usual form).", "r²SCAN binds trivalent Yb too weakly, by about 0.6 eV for each Yb atom beyond its usual error, and divalent YbCl₂ by 0.4, in our tests against measurement. It also puts Yb's filled 4f levels too high, which narrows the gap of a compound of divalent Yb or closes it."], "caution": "Some of these results are doubtful; see the notes after them.", "structure": {"cell": {"a": 6.983, "c": 4.053}, "sites": [["Yb", "3f", 0.413, 0, 0], ["Pd", "3g", 0.7515, 0, 0.5], ["As", "1a", 0, 0, 0], ["As", "2d", "1/3", "2/3", 0.5]], "relaxed_in": "r²SCAN", "before_relaxation": {"source": "a calculated one from the Materials Project", "space_group": "P-62m", "cell": {"a": 6.933, "c": 4.209}, "sites": [["Yb", "3f", 0.4212, 0, 0], ["Pd", "3g", 0.7586, 0, 0.5], ["As", "1a", 0, 0, 0], ["As", "2d", "1/3", "2/3", 0.5]]}}, "values": {"formation_energy_eV_per_atom": -1.153, "energy_above_hull_meV_per_atom": 0, "cohesive_energy_eV_per_atom": 4.15, "band_gap_eV": 0.0, "states_at_fermi_level_per_eV_per_atom": 1.82, "unenhanced_sommerfeld_coefficient_mJ_per_K2_per_mol_of_atoms": 4.3, "density_g_per_cm3": 10.31, "volume_Å3_per_atom": 19.02, "magnetic_order": "ferromagnetic", "kind_of_order_is_decided_in_this_method": false, "net_moment_μB_per_formula_unit": 0.4, "formation_energy_with_spin_orbit_eV_per_atom": -1.177, "band_gap_with_spin_orbit_eV": 0.0, "states_at_fermi_level_with_spin_orbit_per_eV_per_atom": 2.3, "dimensions_of_bonding": 3, "is_polar": false, "nearest_neighbours_Å": {"Pd–As": 2.67, "Yb–As": 2.88}, "neighbours": {"Yb": "5 As (1 at 2.88 and 4 at 2.92 Å) and 6 Pd (2 at 3.11 and 4 at 3.23 Å)", "Pd": "4 As at 2.67 Å, 2 Pd at 3.01 Å and 6 Yb (2 at 3.11 and 4 at 3.23 Å) [PdAs₄ tetrahedron, angles 98 to 115°]", "As1": "6 Pd at 2.67 Å and 3 Yb at 2.88 Å [AsPd₆Yb₃ tricapped trigonal prism]", "As2": "3 Pd at 2.67 Å and 6 Yb at 2.92 Å [AsPd₃Yb₆ tricapped trigonal prism]"}, "shortest_distances_of_other_pairs_Å": {"Yb–Yb": 3.65}, "lowest_mixture_of_other_formulas": [{"formula": "Yb3Pd7As4", "space_group": "C2/m", "share_of_atoms": 0.667, "formation_energy_eV_per_atom": -0.895, "structure_is_by_analogy": true}, {"formula": "Yb4As3", "space_group": "I-43d", "share_of_atoms": 0.333, "formation_energy_eV_per_atom": -1.509, "structure_is_from": "the Materials Project"}], "energy_above_that_mixture_meV_per_atom": -53}, "measured": ["The measured Néel temperature is 6.6 K, by heat capacity and magnetic susceptibility, on a polycrystal (Xie et al., arXiv:2209.00826, 2022).", "The measured effective moment of the f ion is 4.3 μB, fitted from 20 to 300 K, from the magnetic susceptibility, on a polycrystal (Xie et al., arXiv:2209.00826, 2022)."], "notes_on_the_results": {"notes": ["Through its 5 As, Yb shares edges with 6 Yb and 6 Pd, and corners with 10 Yb (Yb–As–Yb 120 to 138°) and 6 Pd. Through its 4 As, Pd shares edges with 6 Yb and 2 Pd, and corners with 6 Yb and 10 Pd (Pd–As–Pd 99 to 142°).", "Another structure of this formula, one built by analogy with a form of TmPdAs, in space group Pnma, lies 1 meV per atom below the crystal, which counts as a tie, and has nearly the same volume.", "The relaxed crystal is itself among the listed phases, one from the Materials Project, and the Materials Project or the COD lists a sample in its space group.", "The magnetic order is undecided, since the lowest states are too close to rank with confidence. DFT often gives a metal weak moments that the real one lacks, so this one's may not be real.", "Spin–orbit coupling's change in the states at the Fermi level is so large that it may come from a sharp peak in the density of states, and is then unreliable."]}, "run_times": {"relaxation_and_ground_state": ["Our DFT code, r²SCAN single point, 9 runs: from 24 s (9 atoms, 225 k-points, light settings) to 4.7 min (9 atoms, 588 k-points, spin-polarised) on 4 vCPUs (AMD EPYC), summing to 28 min.", "Our DFT code, r²SCAN single point, 5 runs (spin-polarised): from 1.9 min (18 atoms, 180 k-points, light settings) to 19 min (18 atoms, 162 k-points, light settings) on 16 vCPUs (AMD EPYC), summing to 38 min.", "Our DFT code, r²SCAN relaxation, 3 runs (9 atoms, spin-polarised): from 2.6 min (588 k-points, 4 steps) to 3.6 min (243 k-points, 8 steps) on 16 vCPUs (AMD EPYC), summing to 9.5 min.", "Our DFT code, r²SCAN single point with band energies (9 atoms, 576 k-points, bands at 134 k-points, spin-polarised): 1.8 min on 16 vCPUs (AMD EPYC).", "Our DFT code, r²SCAN single point with density of states (9 atoms, 175 k-points, 1,400-point k-mesh for the density of states, spin-polarised): 56 s on 16 vCPUs (AMD EPYC).", "Our DFT code, r²SCAN+SOC single point with density of states (9 atoms, 175 k-points, 1,400-point k-mesh for the density of states): 4.6 min on 16 vCPUs (AMD EPYC).", "Together these used 17 vCPU-hours."]}}